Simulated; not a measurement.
{"material": "amorphous Al₀.₈Ta₀.₂O₁.₇ on Ga₂AsP", "family": "amorphous insulators on silicon, germanium and other cubic channels", "design": {"channel": "Ga2AsP", "host": "Al", "guest": "Ta", "share": 0.2, "nitrogen": 0}, "what": "one cell of amorphous Al₀.₈Ta₀.₂O₁.₇", "formula": "Al35Ta9O75", "method": "Quenched from the melt with the learned potential PET-MAD, which also gave the vibrations, and relaxed with its cell in r²SCAN (our DFT code). The gap with vibrations is from one snapshot, so its difference from the gap at rest is noisy. A gap is at Γ. It passes over one filled level for every 20 anions, and up to as many empty ones that are spread over fewer than ten atoms. The number of empty levels that are passed over is 0 in r²SCAN, 0 in HSE06, and in dielectric-dependent PBE0 0 at rest and 1 in the snapshot. So those four gaps may not all end on the same level. With no empty level passed over in each, and the same filled ones, the gaps would be 4.32, 5.46, 7.01 and 6.63 eV. Our DFT code is version 0.2.0, and VASP is version 6.6.1, in our patched build r10. PET-MAD gives forces in two ways, as the gradient of its energy and by a quicker direct prediction, which needn't agree with it. This cell was quenched with the gradient, and the glasses in the method's own check against measurements with the direct forces. The optical permittivity is from r²SCAN in VASP.", "check_against_measurements": {"summary": "This method failed its check, against internal photoemission from one group on 12 channels and photoemission from seven groups on silicon. Between channels, a change in the insulator's conduction edge over the channel's valence edge was 0.68 eV off (root mean square), where 0.5 was allowed and predicting no change gives 0.70. A change of insulator was 0.69 eV off for electrons, against 0.64, and 0.87 for holes, against 0.92. Without silica, both were about twice as far off as predicting no change. Against internal photoemission, the conduction edges of insulators other than silica lay 0.5 eV too low on silicon, on average, and 0.5 eV too high on germanium. Barriers for holes were 0.7 eV too high on average, and Al₂O₃'s and HfO₂'s on silicon 0.9 to 2.3 eV too high. Nine of the alloy channels weren't compared, SiGe among them. The channel's gap, which the barrier for electrons subtracts, is unchecked, as are the density, the permittivity and the bonds.", "properties": {}}, "caveats": ["By our own rule, a cell is partly crystallised if its cations' strongest Bragg peak is over half a perfect crystal's. Glassy ones have 0.15 to 0.4 of it, and some lie between.", "The hybrid's gaps of these glasses can miss those of real films by about 2 eV either way. Silica's is 9.9 eV against a measured 8.9 (Afanas'ev and Stesmans, 2000)."], "quench_ps": 13.8, "partly_crystallised": false, "density_g_cm3": 4.267, "optical_permittivity_zz": 3.03, "gap_ev": {"r2scan": 4.317, "hse06": 5.457, "dielectric_dependent_pbe0": 7.013, "dielectric_dependent_pbe0_with_vibrations": 6.799}, "cations": {"Al": {"anions_around": 4.371, "median_bond_angstrom": 1.797}, "Ta": {"anions_around": 5.333, "median_bond_angstrom": 1.943}}, "largest_force_left_ev_angstrom": 0.036, "structure_from_learned_potential": {"lattice_angstrom": [[11.317, 0.0, 0.0], [0.0, 11.317, 0.0], [0.0, 0.0, 11.317]], "sites_fractional": [["O", 0.2712, 0.7421, 0.0148], ["O", 0.1347, 0.7429, 0.4078], ["O", 0.3385, 0.6442, 0.5146], ["O", 0.091, 0.572, 0.9465], ["Al", 0.8513, 0.3396, 0.417], ["O", 0.8431, 0.0351, 0.1385], ["Al", 0.0419, 0.9957, 0.3414], ["O", 0.5488, 0.057, 0.7083], ["Al", 0.7668, 0.3692, 0.8269], ["O", 0.3451, 0.5821, 0.8447], ["O", 0.5173, 0.473, 0.255], ["O", 0.7778, 0.733, 0.8284], ["Al", 0.6121, 0.3485, 0.2688], ["O", 0.6472, 0.2601, 0.8363], ["Al", 0.638, 0.7747, 0.1605], ["O", 0.976, 0.2372, 0.0811], ["Al", 0.2795, 0.3523, 0.0606], ["Al", 0.8855, 0.2115, 0.6445], ["Al", 0.9699, 0.9953, 0.7954], ["Al", 0.4108, 0.8379, 0.2138], ["Ta", 0.5874, 0.2414, 0.0044], ["O", 0.5033, 0.2463, 0.3509], ["Ta", 0.6655, 0.5419, 0.586], ["Al", 0.0999, 0.3424, 0.4827], ["O", 0.8832, 0.6282, 0.3226], ["Al", 0.616, 0.199, 0.6996], ["Ta", 0.8839, 0.8821, 0.0979], ["O", 0.4635, 0.9913, 0.1928], ["Al", 0.5938, 0.8923, 0.4253], ["O", 0.9819, 0.8716, 0.2559], ["O", 0.2608, 0.06, 0.0353], ["Al", 0.8738, 0.6295, 0.8992], ["O", 0.9302, 0.4876, 0.1167], ["O", 0.7079, 0.8474, 0.0313], ["O", 0.127, 0.0339, 0.4645], ["O", 0.1143, 0.6561, 0.1579], ["Al", 0.0356, 0.9603, 0.5796], ["Al", 0.9379, 0.571, 0.4623], ["O", 0.5636, 0.4056, 0.0006], ["O", 0.7322, 0.6852, 0.6147], ["O", 0.3669, 0.4151, 0.6571], ["O", 0.2497, 0.8753, 0.2184], ["Al", 0.0831, 0.5142, 0.0967], ["Al", 0.8752, 0.1352, 0.0225], ["O", 0.0855, 0.0807, 0.2184], ["O", 0.9288, 0.7124, 0.5269], ["O", 0.8837, 0.2882, 0.777], ["O", 0.3478, 0.6859, 0.2748], ["O", 0.1494, 0.3781, 0.1474], ["O", 0.5518, 0.8157, 0.298], ["O", 0.8911, 0.0162, 0.9242], ["Al", 0.2296, 0.8683, 0.7677], ["Ta", 0.2448, 0.1246, 0.8822], ["O", 0.691, 0.4386, 0.707], ["O", 0.1294, 0.7751, 0.8487], ["O", 0.5305, 0.0927, 0.9529], ["O", 0.1792, 0.6107, 0.6648], ["O", 0.7825, 0.4988, 0.925], ["O", 0.9385, 0.9444, 0.4532], ["O", 0.8079, 0.4827, 0.488], ["Ta", 0.4361, 0.1485, 0.2271], ["Al", 0.1711, 0.9803, 0.1297], ["O", 0.6992, 0.6279, 0.1261], ["O", 0.9715, 0.0841, 0.6641], ["Ta", 0.8752, 0.8011, 0.3818], ["O", 0.7073, 0.295, 0.3884], ["Al", 0.1019, 0.6294, 0.7986], ["O", 0.2109, 0.2688, 0.5637], ["O", 0.1249, 0.0228, 0.818], ["O", 0.9235, 0.3119, 0.2804], ["O", 0.5178, 0.2509, 0.5902], ["O", 0.3389, 0.969, 0.829], ["O", 0.058, 0.4857, 0.4628], ["O", 0.3023, 0.4415, 0.3755], ["O", 0.3474, 0.1039, 0.5492], ["O", 0.7384, 0.4202, 0.1951], ["Al", 0.6101, 0.2048, 0.4679], ["Al", 0.6522, 0.7738, 0.9047], ["Al", 0.0652, 0.2498, 0.2204], ["Al", 0.1053, 0.7401, 0.0087], ["O", 0.3999, 0.2539, 0.0957], ["O", 0.9387, 0.8755, 0.6995], ["Al", 0.2014, 0.727, 0.546], ["Al", 0.8172, 0.5586, 0.1999], ["O", 0.1589, 0.8634, 0.6217], ["Al", 0.3557, 0.2553, 0.6304], ["O", 0.7339, 0.1879, 0.5981], ["Al", 0.4902, 0.9967, 0.8395], ["O", 0.2137, 0.2765, 0.9412], ["O", 0.5675, 0.6398, 0.9344], ["O", 0.5538, 0.853, 0.8148], ["Al", 0.8656, 0.7377, 0.6852], ["Ta", 0.3554, 0.5728, 0.6758], ["O", 0.1316, 0.2523, 0.3614], ["Al", 0.8629, 0.3397, 0.1338], ["O", 0.5791, 0.0482, 0.45], ["O", 0.9509, 0.6208, 0.7611], ["Ta", 0.4125, 0.5477, 0.3627], ["O", 0.0628, 0.8924, 0.0553], ["O", 0.3427, 0.7705, 0.7101], ["O", 0.3048, 0.1212, 0.313], ["O", 0.5033, 0.8715, 0.5553], ["Al", 0.1954, 0.7311, 0.2685], ["O", 0.4864, 0.7588, 0.0974], ["O", 0.6094, 0.2163, 0.1688], ["O", 0.544, 0.5193, 0.4769], ["Al", 0.2286, 0.1513, 0.4485], ["O", 0.7843, 0.8105, 0.2262], ["Al", 0.6511, 0.5308, 0.0105], ["Al", 0.4764, 0.0288, 0.5711], ["O", 0.9291, 0.7267, 0.0107], ["O", 0.522, 0.6301, 0.6758], ["O", 0.3535, 0.1928, 0.7754], ["Ta", 0.3911, 0.6369, 0.9965], ["O", 0.7687, 0.255, 0.0177], ["O", 0.9503, 0.283, 0.5222], ["O", 0.3352, 0.4999, 0.0652], ["O", 0.7342, 0.8411, 0.4469], ["Al", 0.4933, 0.7842, 0.6845]]}, "structure_after_r2scan": {"lattice_angstrom": [[11.366, -0.002, -0.016], [-0.002, 11.111, -0.265], [-0.016, -0.265, 11.631]], "sites_fractional": [["O", 0.2722, 0.7431, 0.0139], ["O", 0.1315, 0.7387, 0.4036], ["O", 0.3344, 0.6408, 0.5166], ["O", 0.0861, 0.5714, 0.9424], ["Al", 0.8506, 0.3353, 0.4159], ["O", 0.8518, 0.0218, 0.1137], ["Al", 0.0483, 0.9891, 0.343], ["O", 0.5517, 0.0599, 0.7126], ["Al", 0.7731, 0.3814, 0.8044], ["O", 0.3443, 0.5791, 0.8417], ["O", 0.5181, 0.4718, 0.26], ["O", 0.7793, 0.7447, 0.8276], ["Al", 0.6114, 0.3448, 0.2755], ["O", 0.6693, 0.2624, 0.8341], ["Al", 0.633, 0.7689, 0.1635], ["O", 0.9838, 0.2316, 0.0932], ["Al", 0.268, 0.3565, 0.0729], ["Al", 0.8941, 0.2178, 0.6356], ["Al", 0.9717, 0.0112, 0.7804], ["Al", 0.4068, 0.8368, 0.2145], ["Ta", 0.6129, 0.2437, 0.0015], ["O", 0.5064, 0.2458, 0.3556], ["Ta", 0.664, 0.5449, 0.5824], ["Al", 0.1023, 0.3441, 0.4837], ["O", 0.8815, 0.6224, 0.3253], ["Al", 0.6261, 0.1998, 0.6989], ["Ta", 0.8841, 0.8617, 0.1108], ["O", 0.4578, 0.9877, 0.1829], ["Al", 0.589, 0.8867, 0.4302], ["O", 0.9783, 0.8641, 0.2601], ["O", 0.248, 0.0548, 0.0297], ["Al", 0.8707, 0.6354, 0.889], ["O", 0.9196, 0.4856, 0.1148], ["O", 0.7059, 0.8365, 0.0404], ["O", 0.1334, 0.0266, 0.4638], ["O", 0.1112, 0.6595, 0.1508], ["Al", 0.0426, 0.9586, 0.5751], ["Al", 0.9375, 0.569, 0.4607], ["O", 0.5673, 0.4042, 0.0004], ["O", 0.7333, 0.6895, 0.6179], ["O", 0.3728, 0.4155, 0.654], ["O", 0.2451, 0.8738, 0.2175], ["Al", 0.0698, 0.5164, 0.0903], ["Al", 0.8899, 0.1326, 0.0182], ["O", 0.0864, 0.076, 0.2257], ["O", 0.9273, 0.7143, 0.5261], ["O", 0.8981, 0.3162, 0.755], ["O", 0.3435, 0.6868, 0.2778], ["O", 0.1393, 0.3903, 0.1529], ["O", 0.5476, 0.8154, 0.2989], ["O", 0.8853, 0.0604, 0.8883], ["Al", 0.2278, 0.8682, 0.7662], ["Ta", 0.2428, 0.1256, 0.8839], ["O", 0.6826, 0.4361, 0.6949], ["O", 0.1324, 0.7737, 0.8493], ["O", 0.5292, 0.1069, 0.9496], ["O", 0.179, 0.6081, 0.6656], ["O", 0.7798, 0.5052, 0.9115], ["O", 0.9412, 0.9452, 0.4526], ["O", 0.8087, 0.4814, 0.4881], ["Ta", 0.4297, 0.1475, 0.2334], ["Al", 0.1694, 0.9784, 0.1294], ["O", 0.6929, 0.6172, 0.1265], ["O", 0.9848, 0.0923, 0.6531], ["Ta", 0.8716, 0.7994, 0.3867], ["O", 0.7098, 0.283, 0.3888], ["Al", 0.1008, 0.6254, 0.7963], ["O", 0.2111, 0.2722, 0.565], ["O", 0.1263, 0.021, 0.812], ["O", 0.9315, 0.3137, 0.2869], ["O", 0.5204, 0.2413, 0.5947], ["O", 0.3404, 0.9728, 0.8298], ["O", 0.0632, 0.492, 0.4725], ["O", 0.3026, 0.4414, 0.3676], ["O", 0.3449, 0.1013, 0.5592], ["O", 0.7428, 0.4109, 0.2143], ["Al", 0.6092, 0.203, 0.4691], ["Al", 0.6522, 0.7792, 0.905], ["Al", 0.0714, 0.25, 0.2284], ["Al", 0.1103, 0.7385, 0.0045], ["O", 0.3583, 0.2526, 0.1348], ["O", 0.9396, 0.8825, 0.6924], ["Al", 0.1918, 0.7139, 0.5397], ["Al", 0.8084, 0.5537, 0.2044], ["O", 0.1593, 0.8555, 0.6206], ["Al", 0.3527, 0.2539, 0.6375], ["O", 0.7411, 0.1877, 0.5985], ["Al", 0.4903, 0.0047, 0.8383], ["O", 0.209, 0.2783, 0.9498], ["O", 0.5675, 0.6428, 0.9284], ["O", 0.5561, 0.8587, 0.818], ["Al", 0.8667, 0.7436, 0.6843], ["Ta", 0.3553, 0.5762, 0.676], ["O", 0.1413, 0.2517, 0.3639], ["Al", 0.8689, 0.3349, 0.1467], ["O", 0.5765, 0.0448, 0.4544], ["O", 0.9499, 0.6249, 0.7571], ["Ta", 0.4105, 0.5505, 0.3614], ["O", 0.0581, 0.8872, 0.0593], ["O", 0.3471, 0.7711, 0.7171], ["O", 0.315, 0.1046, 0.3307], ["O", 0.504, 0.8713, 0.5603], ["Al", 0.1915, 0.7297, 0.2666], ["O", 0.4835, 0.7487, 0.1031], ["O", 0.5924, 0.224, 0.1617], ["O", 0.5481, 0.5274, 0.4709], ["Al", 0.2328, 0.148, 0.4543], ["O", 0.7795, 0.8031, 0.234], ["Al", 0.6509, 0.5349, 0.9982], ["Al", 0.4791, 0.0348, 0.5765], ["O", 0.9239, 0.7211, 0.0092], ["O", 0.5226, 0.632, 0.6728], ["O", 0.3456, 0.1997, 0.7793], ["Ta", 0.3902, 0.6347, 0.9924], ["O", 0.7796, 0.2497, 0.033], ["O", 0.9536, 0.2817, 0.5132], ["O", 0.3354, 0.5, 0.0609], ["O", 0.7306, 0.8382, 0.45], ["Al", 0.4952, 0.789, 0.6868]]}, "run_times": ["r²SCAN and HSE06 on the channel's crystal in our DFT code (8 atoms): 49 s on 16 vCPUs (AMD EPYC).", "melt and quench of the insulator on the channel with PET-MAD, 10 runs (235 atoms): 700 to 1,373 s each on 16 vCPUs (AMD EPYC, Intel Xeon).", "r²SCAN relaxation of the stack in our DFT code, 10 runs (235 atoms): 227 to 734 s each on 16 vCPUs (Intel Xeon).", "melt, quench and vibrations of the glass with PET-MAD, on its energy's gradient, 6 runs (119 atoms): 4,141 to 4,448 s each on 4 vCPUs (AMD EPYC).", "r²SCAN relaxation of the glass in our DFT code, 6 runs (119 atoms): 109 to 292 s each on 16 vCPUs (AMD EPYC).", "levels of the glass in our DFT code, once with HSE06 and twice with dielectric-dependent PBE0, 6 runs (119 atoms): 168 to 453 s each on 16 vCPUs (AMD EPYC, Intel Xeon)."]}